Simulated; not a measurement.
{"formula": "BiVO4", "space_group": "I4_1/a", "property": "point defect", "of": {"defect": "Sn on Bi's site"}, "method": {"name": "HSE06 supercell at one k-point, with the atoms held where r²SCAN left them after a search in PBEsol, and corrected for its size", "program": "VASP 6.6.1, with our DFT code for the band gap and the permittivities, and pydefect 0.10.1 for the correction", "known_error": "Twenty donors' levels were 0.13 eV from measured ones on average, but the eight deeper than 0.1 eV were 0.3 off and the worst 1.2."}, "notes": ["Charges from +1 to −1 were calculated, in a supercell of 60 atoms whose images lie 10.0 Å apart. There, at one mean-value k-point, away from Γ, VASP relaxed seven defect structures with PBEsol, and then, with r²SCAN, the best at each charge that the defect held. A relaxation stops, often at its first step in the second functional, once it is predicted to gain under 4 meV more in the first or 8 meV in the second, and that gain is counted. One that runs out of steps may have up to 50 meV left. The size correction (after Kumagai and Oba) uses a static permittivity of 67 to 90 by axis.", "Only the nearest neighbours are listed, so longer bonds may be left out.", "In such a compound of Bi and V, HSE06's gap may be too wide as well as too narrow, and the levels' depths err with it.", "The remaining notes are on the crystal's structure and ground state.", "With spin–orbit coupling a gap in r²SCAN is usually too narrow, so it needn't be nearer the real one than the gap without."], "values": {"host_band_gap_eV": 3.29, "stable_charges": [1, -1], "transition_levels": [{"charges": "+1/-1", "above_valence_band_eV": 2.06, "below_conduction_band_eV": 1.22}]}, "structure": {"origin_choice": 2, "cell": {"a": 5.121, "c": 11.621}, "sites": [["Bi", "4a", 0, 0.25, 0.125], ["V", "4b", 0, 0.25, 0.625], ["O", "16f", 0.1391, 0.0011, 0.7037]], "relaxed_in": "r²SCAN", "starting_structure": "a calculated one from the Materials Project"}, "ground_state": {"method": "r²SCAN", "program": "our DFT code", "energy_above_hull_meV_per_atom": 0, "magnetic_order": "none"}, "notes_on_the_results": {"notes": ["VASP then ran HSE06 on three of the defect's structures and on the perfect cell, with the atoms held. Those are the states that were stable in r²SCAN or might become so, and the hybrid hasn't tested any other charge. The valence-band top is the perfect cell's highest level, moved by r²SCAN's step from its k-point to the true top, and the gap of 3.3 eV is HSE06's by our DFT code. These values leave out spin–orbit coupling, which narrows the ground state's gap by 0.14 eV.", "As the Fermi level rises through the gap, the defect's charge goes from +1 to −1. (+1/−1) lies 2.06 eV above the valence-band top and 1.22 eV below the conduction-band bottom. It takes more than one electron at once (negative U), and there the charge 0 lies 0.35 eV higher.", "Counting from the valence-band top, the study from r²SCAN's energies, in the same gap, has (+1/−1) at 2.12 eV.", "At a charge of −1, it has 8 O at 2.46 to 2.54 Å, where Bi had 8 O at 2.43 to 2.47 Å. At a charge of +1, it has 8 O at 2.18 to 2.37 Å, where Bi had 8 O at 2.43 to 2.47 Å.", "The remaining notes are on the crystal's structure and ground state.", "The crystal's relaxation began in space group C2/c with 12 atoms in the primitive cell, and ended within 0.03 Å of the higher symmetry of space group I4_1/a.", "Without spin–orbit coupling, a wide gap in r²SCAN of an oxide of Bi is typically within about 10% of the measured edge of absorption."]}, "run_times": {"this_property": ["Our DFT code, r²SCAN single point, 2 runs (12 atoms): 6 s (75 k-points) and 16 s (256 k-points) on 4 vCPUs (AMD EPYC).", "Our DFT code, r²SCAN single point with band energies (12 atoms, 75 k-points, bands at 125 k-points): 9 s on 16 vCPUs (AMD EPYC).", "Our DFT code, r²SCAN single point with band energies (12 atoms, 128 k-points, bands at 4 k-points): 12 s on 4 vCPUs (AMD EPYC).", "Our DFT code, HSE06 single point with band energies (12 atoms, 75 k-points, bands at 7 k-points): 92 s on 16 vCPUs (AMD EPYC).", "Our DFT code, r²SCAN DFPT Γ-point phonons, permittivity and Born charges with their ground state (12 atoms, 96 k-points, further k-points of its own for the field's response): 28 s on 16 vCPUs (AMD EPYC).", "Our DFT code, r²SCAN DFPT Γ-point phonons with their ground state (12 atoms, 384 k-points): 54 s on 16 vCPUs (AMD EPYC).", "pydefect, finite-size charge corrections, 8 runs: 2 to 3 s each on 4 vCPUs (AMD EPYC), summing to 21 s.", "Its runs, timed or not, include those on the perfect crystal, and the semilocal search for the defect's structures."]}}